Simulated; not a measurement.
{"formula": "La2FeZnN", "space_group": "P4/mmm", "property": "electric field gradients and quadrupole couplings", "method": {"name": "r²SCAN", "program": "dft", "known_error": "In our tests on 74 crystals, none a known magnet or with a U, 83 quadrupole couplings lay typically 10% from the measured ones, but small ones can be far off, and in four salts with nearly degenerate d orbitals Fe's Mössbauer splittings were mostly 1.6 to 3 times too large."}, "notes": ["The gradients are for atoms at rest. Vzz is the tensor's principal value of largest size. A coupling is the size of eQVzz/h, for the isotope's tabulated quadrupole moment Q (Stone, IAEA, INDC(NDS)-0833, 2021).", "The gradients are those of the magnetic state, whose order, uneven filling of the orbitals or slight distortion can give a site a gradient or an asymmetry that the structure's symmetry forbids. Where it makes a site's atoms differ, the largest is given. An NQR line leaves out the hyperfine field of that order, which would split it.", "The remaining notes are on the crystal's structure and ground state.", "r²SCAN can give a metal moments that are too large, or that the real one lacks, and can choose the wrong order.", "r²SCAN puts the magnetic metals Cr, Fe and Co too low in energy beside many of their compounds, so this crystal's energy above the hull may be too high."], "caution": "Some of these results are doubtful; see the notes after them.", "values": {"sites": {"La": {"Vzz_1e21_V_per_m2": -22.4, "asymmetry": 0.03, "isotope": "139La", "quadrupole_coupling_size_MHz": 111, "highest_NQR_line_MHz": 23.9}, "Fe": {"Vzz_1e21_V_per_m2": -7.2, "asymmetry": 0.0}, "Zn": {"Vzz_1e21_V_per_m2": 0.3, "asymmetry": 0.0, "isotope": "67Zn", "quadrupole_coupling_size_MHz": 0.872, "highest_NQR_line_MHz": 0.262}, "N": {"Vzz_1e21_V_per_m2": -0.57, "asymmetry": 0.0, "Vzz_axis": "along c (towards a neighbouring Fe)", "isotope": "14N", "quadrupole_coupling_size_MHz": 0.282, "highest_NQR_line_MHz": 0.211}}}, "structure": {"cell": {"a": 5.317, "c": 3.681}, "sites": [["La", "2e", 0, 0.5, 0.5], ["Fe", "1a", 0, 0, 0], ["Zn", "1c", 0.5, 0.5, 0], ["N", "1b", 0, 0, 0.5]], "relaxed_in": "r²SCAN", "starting_structure": "a calculated one from the Alexandria database"}, "ground_state": {"method": "r²SCAN", "program": "dft", "energy_above_hull_meV_per_atom": 79, "magnetic_order": "antiferromagnetic"}, "notes_on_the_results": {"notes": ["By Löwdin's projections, N's p orbital along the axis of Vzz holds 1.43 electrons, and the two across it 1.42 each on average. These counts move charge from anions to cations, so they compare only between sites with like neighbours, and to about 0.03 electron. In our tests an imbalance of under 0.2 electron followed the gradient poorly.", "At La, Fe and Zn, a coarser mesh of k-points may change the gradient by up to a quarter, or by 0.04 × 10²¹ V/m² where it is small."]}, "run_times": {"this_property": ["r²SCAN single point with electric field gradients, 2 runs (10 atoms, spin-polarised): 23 s (864 k-points) and 33 s (1,936 k-points) on 16 vCPUs (AMD EPYC).", "r²SCAN single point (10 atoms, 490 k-points, spin-polarised): 18 s on 16 vCPUs (AMD EPYC).", "Together these used 20 vCPU-minutes."]}}